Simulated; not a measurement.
{"material": "amorphous Zr₀.₈Hf₀.₂O₂ on InAs", "family": "amorphous insulators on silicon, germanium and other cubic channels", "design": {"channel": "InAs", "host": "Zr", "guest": "Hf", "share": 0.2, "nitrogen": 0}, "what": "one cell of amorphous Zr₀.₈Hf₀.₂O₂", "formula": "Hf7Zr28O70", "method": "Quenched from the melt with the learned potential PET-MAD, which also gave the vibrations, and relaxed with its cell in r²SCAN (our DFT code). The gap with vibrations is from one snapshot, so its difference from the gap at rest is noisy. A gap is at Γ. It passes over one filled level for every 20 anions, and up to as many empty ones that are spread over fewer than ten atoms. The optical permittivity is from r²SCAN in VASP.", "check_against_measurements": {"summary": "This method failed its check, against internal photoemission from one group on 12 channels and photoemission from seven groups on silicon. Between channels, a change in the insulator's conduction edge over the channel's valence edge was 0.68 eV off (root mean square), where 0.5 was allowed and predicting no change gives 0.70. A change of insulator was 0.69 eV off for electrons, against 0.64, and 0.87 for holes, against 0.92. Without silica, both were about twice as far off as predicting no change. Against internal photoemission, the conduction edges of insulators other than silica lay 0.5 eV too low on silicon, on average, and 0.5 eV too high on germanium. Barriers for holes were 0.7 eV too high on average, and Al₂O₃'s and HfO₂'s on silicon 0.9 to 2.3 eV too high. Nine of the alloy channels weren't compared, SiGe among them. The channel's gap, which the barrier for electrons subtracts, is unchecked, as are the density, the permittivity and the bonds.", "properties": {}}, "caveats": ["By our own rule, a cell is partly crystallised if its cations' strongest Bragg peak is over half a perfect crystal's. Glassy ones have 0.15 to 0.4 of it, and some lie between.", "The hybrid's gaps of these glasses can miss those of real films by about 2 eV either way. Silica's is 9.9 eV against a measured 8.9 (Afanas'ev and Stesmans, 2000)."], "quench_ps": 14.1, "partly_crystallised": false, "density_g_cm3": 6.13, "optical_permittivity_zz": 4.498, "gap_ev": {"r2scan": 4.286, "hse06": 5.384, "dielectric_dependent_pbe0": 5.886, "dielectric_dependent_pbe0_with_vibrations": 5.607}, "cations": {"Hf": {"anions_around": 6.714, "median_bond_angstrom": 2.104}, "Zr": {"anions_around": 6.75, "median_bond_angstrom": 2.145}}, "largest_force_left_ev_angstrom": 0.021, "structure_from_learned_potential": {"lattice_angstrom": [[11.03, 0.0, 0.0], [0.0, 11.03, 0.0], [0.0, 0.0, 11.03]], "sites_fractional": [["Zr", 0.1983, 0.9481, 0.492], ["O", 0.883, 0.8734, 0.9589], ["Zr", 0.4762, 0.6673, 0.0798], ["Zr", 0.836, 0.4638, 0.8259], ["Hf", 0.8049, 0.6888, 0.5429], ["O", 0.0827, 0.7403, 0.9664], ["O", 0.3734, 0.5447, 0.2368], ["Zr", 0.7249, 0.1485, 0.8348], ["Zr", 0.6907, 0.9324, 0.6538], ["O", 0.9404, 0.6079, 0.8527], ["Zr", 0.0214, 0.5726, 0.0321], ["O", 0.7241, 0.329, 0.9011], ["O", 0.6058, 0.1067, 0.6628], ["O", 0.955, 0.2986, 0.433], ["O", 0.8787, 0.3138, 0.7126], ["O", 0.438, 0.1595, 0.5078], ["O", 0.752, 0.1168, 0.0283], ["Zr", 0.7827, 0.589, 0.2552], ["O", 0.5401, 0.22, 0.8471], ["O", 0.723, 0.7299, 0.3655], ["O", 0.7952, 0.1019, 0.3659], ["Zr", 0.2643, 0.6564, 0.857], ["O", 0.1219, 0.9834, 0.988], ["Hf", 0.9924, 0.1514, 0.7273], ["Hf", 0.485, 0.8952, 0.9061], ["O", 0.6163, 0.9697, 0.4766], ["Zr", 0.231, 0.6559, 0.3015], ["O", 0.6151, 0.9239, 0.2314], ["O", 0.3634, 0.3075, 0.6919], ["O", 0.1453, 0.7393, 0.7416], ["O", 0.7771, 0.5372, 0.6591], ["O", 0.598, 0.6105, 0.2194], ["O", 0.5408, 0.4805, 0.4173], ["O", 0.6949, 0.3053, 0.5316], ["Hf", 0.1271, 0.6303, 0.5874], ["O", 0.4581, 0.6569, 0.8742], ["O", 0.538, 0.2371, 0.3186], ["Zr", 0.6067, 0.6623, 0.7535], ["Hf", 0.753, 0.9212, 0.3552], ["O", 0.0247, 0.4756, 0.5939], ["O", 0.3131, 0.355, 0.4543], ["O", 0.7728, 0.7714, 0.7336], ["Zr", 0.0577, 0.1575, 0.0346], ["Zr", 0.4373, 0.181, 0.0295], ["O", 0.6121, 0.7881, 0.0034], ["Zr", 0.6223, 0.1604, 0.462], ["O", 0.5269, 0.4857, 0.7165], ["O", 0.0474, 0.0399, 0.1883], ["Zr", 0.8457, 0.3981, 0.545], ["O", 0.9025, 0.658, 0.1444], ["O", 0.3718, 0.3161, 0.1862], ["O", 0.9013, 0.4307, 0.0068], ["O", 0.1525, 0.1716, 0.8413], ["Zr", 0.2172, 0.3474, 0.796], ["Zr", 0.4276, 0.1389, 0.6931], ["O", 0.1684, 0.2887, 0.0571], ["O", 0.5393, 0.8417, 0.7329], ["O", 0.969, 0.7143, 0.6147], ["O", 0.3926, 0.8376, 0.0695], ["O", 0.8165, 0.873, 0.5229], ["Zr", 0.7251, 0.9345, 0.0516], ["O", 0.1215, 0.2664, 0.6396], ["O", 0.2578, 0.5231, 0.6963], ["O", 0.826, 0.0666, 0.6975], ["Zr", 0.0214, 0.8689, 0.1065], ["Zr", 0.9622, 0.7853, 0.804], ["O", 0.615, 0.6903, 0.5647], ["O", 0.1333, 0.5251, 0.1725], ["O", 0.1318, 0.7799, 0.2184], ["O", 0.9265, 0.1751, 0.8958], ["O", 0.3163, 0.8363, 0.8519], ["Zr", 0.3417, 0.1959, 0.3421], ["O", 0.183, 0.7696, 0.4691], ["Zr", 0.2067, 0.9756, 0.8244], ["Hf", 0.9797, 0.1417, 0.3283], ["O", 0.8482, 0.5472, 0.4222], ["Zr", 0.7839, 0.2953, 0.0822], ["O", 0.3594, 0.342, 0.9276], ["Zr", 0.4326, 0.9377, 0.2115], ["O", 0.8494, 0.9024, 0.1943], ["O", 0.9322, 0.2341, 0.1652], ["O", 0.1538, 0.5388, 0.4206], ["Zr", 0.5248, 0.6646, 0.4001], ["O", 0.1561, 0.2225, 0.3488], ["O", 0.3786, 0.6249, 0.5069], ["Zr", 0.5466, 0.4059, 0.8882], ["O", 0.3185, 0.0024, 0.37], ["O", 0.2984, 0.6262, 0.035], ["O", 0.4052, 0.7689, 0.2996], ["O", 0.7294, 0.414, 0.2165], ["O", 0.2801, 0.0164, 0.6465], ["O", 0.3784, 0.0595, 0.868], ["O", 0.161, 0.4886, 0.9125], ["Hf", 0.1267, 0.3601, 0.478], ["O", 0.5304, 0.0215, 0.0449], ["O", 0.0416, 0.9668, 0.7408], ["Zr", 0.5316, 0.4098, 0.2311], ["O", 0.6646, 0.9783, 0.8599], ["O", 0.5819, 0.283, 0.0805], ["O", 0.3497, 0.0971, 0.1699], ["Zr", 0.2763, 0.4418, 0.0866], ["O", 0.0442, 0.0266, 0.4576], ["O", 0.681, 0.5493, 0.8847], ["Zr", 0.4167, 0.4597, 0.5663], ["O", 0.4919, 0.484, 0.0496]]}, "structure_after_r2scan": {"lattice_angstrom": [[11.117, -0.115, 0.16], [-0.115, 11.179, -0.03], [0.16, -0.03, 10.735]], "sites_fractional": [["Zr", 0.1894, 0.9461, 0.5036], ["O", 0.8838, 0.8723, 0.9523], ["Zr", 0.4727, 0.6724, 0.0882], ["Zr", 0.8362, 0.4643, 0.8229], ["Hf", 0.8069, 0.6895, 0.5414], ["O", 0.0848, 0.7395, 0.9657], ["O", 0.3695, 0.5387, 0.2451], ["Zr", 0.7333, 0.1573, 0.8254], ["Zr", 0.6938, 0.933, 0.6545], ["O", 0.9472, 0.6037, 0.8501], ["Zr", 0.0236, 0.5711, 0.0331], ["O", 0.7283, 0.3307, 0.9048], ["O", 0.6135, 0.1101, 0.6577], ["O", 0.9569, 0.3046, 0.4271], ["O", 0.8627, 0.3114, 0.7073], ["O", 0.4409, 0.1565, 0.5078], ["O", 0.7545, 0.1216, 0.0274], ["Zr", 0.7792, 0.5899, 0.25], ["O", 0.5455, 0.2213, 0.8448], ["O", 0.724, 0.7297, 0.362], ["O", 0.7986, 0.0975, 0.3667], ["Zr", 0.2649, 0.6613, 0.8637], ["O", 0.1159, 0.981, 0.9882], ["Hf", 0.0024, 0.1343, 0.7056], ["Hf", 0.4856, 0.901, 0.9076], ["O", 0.6154, 0.9656, 0.478], ["Zr", 0.2293, 0.6592, 0.2937], ["O", 0.6142, 0.9258, 0.2299], ["O", 0.3593, 0.3007, 0.6968], ["O", 0.152, 0.736, 0.74], ["O", 0.7776, 0.5379, 0.6582], ["O", 0.5953, 0.6088, 0.2196], ["O", 0.5349, 0.4822, 0.4225], ["O", 0.6933, 0.3072, 0.5143], ["Hf", 0.1285, 0.6278, 0.5873], ["O", 0.4533, 0.657, 0.8783], ["O", 0.5345, 0.236, 0.3139], ["Zr", 0.6078, 0.6634, 0.7605], ["Hf", 0.7496, 0.9175, 0.3532], ["O", 0.0189, 0.4781, 0.5913], ["O", 0.3125, 0.3509, 0.4589], ["O", 0.7748, 0.7697, 0.7343], ["Zr", 0.0521, 0.1532, 0.0268], ["Zr", 0.4392, 0.182, 0.0315], ["O", 0.6104, 0.792, 0.9989], ["Zr", 0.6242, 0.1584, 0.4548], ["O", 0.5258, 0.4854, 0.7211], ["O", 0.0414, 0.0376, 0.1942], ["Zr", 0.8426, 0.3995, 0.5387], ["O", 0.9044, 0.6641, 0.1414], ["O", 0.3653, 0.3137, 0.186], ["O", 0.902, 0.4318, 0.0102], ["O", 0.1567, 0.1555, 0.8299], ["Zr", 0.2149, 0.3376, 0.8116], ["Zr", 0.4333, 0.1405, 0.6951], ["O", 0.1628, 0.2915, 0.0244], ["O", 0.5441, 0.8401, 0.735], ["O", 0.972, 0.7148, 0.6099], ["O", 0.394, 0.8431, 0.0712], ["O", 0.8196, 0.8722, 0.5195], ["Zr", 0.7247, 0.9393, 0.0453], ["O", 0.116, 0.2753, 0.6444], ["O", 0.2524, 0.5131, 0.6949], ["O", 0.8321, 0.0646, 0.6878], ["Zr", 0.0157, 0.8646, 0.1076], ["Zr", 0.9633, 0.7804, 0.8014], ["O", 0.6187, 0.6879, 0.5681], ["O", 0.129, 0.5184, 0.1757], ["O", 0.1222, 0.7783, 0.2198], ["O", 0.9333, 0.1691, 0.8823], ["O", 0.3201, 0.8378, 0.853], ["Zr", 0.339, 0.1946, 0.3465], ["O", 0.184, 0.7692, 0.4659], ["Zr", 0.21, 0.9713, 0.825], ["Hf", 0.9814, 0.1441, 0.3329], ["O", 0.8478, 0.5499, 0.4159], ["Zr", 0.7847, 0.2967, 0.0875], ["O", 0.365, 0.3405, 0.931], ["Zr", 0.433, 0.9411, 0.2163], ["O", 0.8446, 0.9018, 0.1883], ["O", 0.935, 0.2339, 0.164], ["O", 0.1637, 0.5381, 0.4196], ["Zr", 0.5217, 0.6625, 0.407], ["O", 0.1566, 0.2253, 0.3448], ["O", 0.3804, 0.6288, 0.5206], ["Zr", 0.5506, 0.4048, 0.8937], ["O", 0.3089, 0.0008, 0.3763], ["O", 0.2939, 0.6359, 0.0541], ["O", 0.4086, 0.7635, 0.2917], ["O", 0.7235, 0.4148, 0.2201], ["O", 0.2877, 0.012, 0.6458], ["O", 0.3802, 0.0594, 0.8718], ["O", 0.1706, 0.4949, 0.9198], ["Hf", 0.1267, 0.3635, 0.4777], ["O", 0.5327, 0.0262, 0.0486], ["O", 0.0513, 0.9548, 0.7299], ["Zr", 0.5249, 0.4119, 0.2337], ["O", 0.6686, 0.9853, 0.8556], ["O", 0.579, 0.2916, 0.0777], ["O", 0.347, 0.0949, 0.1717], ["Zr", 0.2767, 0.4428, 0.0893], ["O", 0.0462, 0.0546, 0.4916], ["O", 0.6817, 0.5485, 0.8897], ["Zr", 0.408, 0.4597, 0.5774], ["O", 0.4834, 0.4892, 0.0515]]}, "run_times": ["r²SCAN and HSE06 on the channel's crystal in our DFT code (8 atoms): 52 s on 16 vCPUs (AMD EPYC).", "melt, quench and vibrations of the glass with PET-MAD, 6 runs (105 atoms): 776 to 2,480 s each on 4 vCPUs (AMD EPYC, Intel Xeon).", "r²SCAN relaxation of the glass in our DFT code, 6 runs (105 atoms): 126 to 591 s each on 16 vCPUs (AMD EPYC, Intel Xeon).", "levels of the glass in our DFT code, once with HSE06 and twice with dielectric-dependent PBE0, 6 runs (105 atoms): 230 to 538 s each on 16 vCPUs (AMD EPYC, Intel Xeon).", "melt and quench of the insulator on the channel with PET-MAD, 10 runs (250 atoms): 624 to 1,853 s each on 16 vCPUs (AMD EPYC, Intel Xeon).", "r²SCAN relaxation of the stack in our DFT code, 10 runs (250 atoms): 372 to 615 s each on 16 vCPUs (AMD EPYC, Intel Xeon)."]}